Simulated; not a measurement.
{"formula": "TmCd", "space_group": "Pm-3m", "property": "optical response and colour of a metal", "method": {"name": "r²SCAN", "program": "our DFT code", "known_error": "In our tests on 21 metals, its reflectance near 633 nm missed the measured one by 4 percentage points in the median, but by 19 to 28 in copper, TiN and AuAl₂, and in an earlier test by 38 in VN."}, "notes": ["The spectrum is that of independent particles, without local fields or spin–orbit coupling. The free electrons' damping isn't calculated, but taken as 0.1 eV. The transitions between bands are smeared by 0.1 eV, and their lifetimes, which would smooth peaks and dips, are left out.", "A reflectance is a flat surface's at normal incidence, and the colour is that of its mirror reflection in daylight. They and ε are means over polarisations. The film is free-standing and has that mean ε, and the sunlight is AM1.5G. The sphere is far smaller than the wavelength, and a value for a range is a mean over photon energy.", "The 4f electrons of Tm are held in the core, so every transition from or to them is missing.", "The lowest plasmon is taken as the first energy at which ε₁ rises through zero with an ε₂ under 2, or under 5 if that zero is sharp. The strongest peak of energy loss can lie far higher. Over 8 eV ε₁ often grazes zero, so the plasmon can be many eV wide, and another zero could have counted. Its energy hasn't been tested against measurement.", "The remaining notes are on the crystal's structure and ground state.", "Tm is calculated as trivalent, with its 4f electrons held in the core, so their moment and levels are left out. Its PAW file is pslibrary's, regenerated with an added f projector that was set by agreement with VASP."], "values": {"unscreened_plasma_energy_of_free_electrons_eV": 4.79, "lowest_plasmon_eV": 12.64, "interband_onset_eV": null, "reflectance_percent": {"450 nm": 49, "550 nm": 50, "633 nm": 52, "650 nm": 52}, "permittivity_at_633_nm": {"ε1": -0.81, "ε2": 17}, "interband_ε2": {"0.5 eV": 3.4, "0.75 eV": 2.6, "1 eV": 14, "1.25 eV": 23, "1.5 eV": 22, "2 eV": 16, "3 eV": 11, "5 eV": 4.2}, "plasmonic_quality_−ε1/ε2_at_633_nm": 0.05, "colour_CIELAB": {"L*": 76, "a*": 2, "b*": 2, "C*": 2}, "sunlight_absorbed_by_an_opaque_piece_percent": 46, "daylight_through_a_10_nm_film_percent": 29, "absorption_of_a_small_sphere_in_water_um2_per_um3": {"400 to 700 nm": 19, "700 to 1350 nm": 6.3}, "mean_interband_ε2_from_800_to_2500_nm": 13}, "structure": {"cell": {"a": 3.668}, "sites": [["Tm", "1a", 0, 0, 0], ["Cd", "1b", 0.5, 0.5, 0.5]], "relaxed_in": "r²SCAN", "starting_structure": "a measured one from the Crystallography Open Database"}, "ground_state": {"method": "r²SCAN", "program": "our DFT code", "energy_above_hull_meV_per_atom": 0, "magnetic_order_without_4f_moments": "none"}, "notes_on_the_results": {"notes": ["The mean ε₁ first rises through zero at 0.88 eV, but with an ε₂ of 10 that is too damped to count as a plasmon. The lowest zero that is sharp, or has little loss, is the plasmon at 12.64 eV.", "Up to 8 eV, the mean ε₂ of the transitions between bands has local peaks of 23 at 1.4 eV and 7.5 at 6.7 eV. It is already over 1 at 0.3 eV, the lowest energy that is looked at, so no onset is given. A clear window, in which it stays under 1 just above the plasmon, is looked for only where the plasmon lies under 5 eV.", "Between 0.5 and 5 eV, a small sphere of it in water absorbs with its most prominent peak at 0.84 eV, where its cross-section for each volume is 11 μm² per μm³ and ε is −4.6 + 8.4i. By 5 eV that cross-section has risen further, to 120. The sphere's plasmon needs ε₁ near −3.5 and a small ε₂."]}, "run_times": {"this_property": ["Our DFT code, r²SCAN single point with independent-particle optics (2 atoms, 1,372 k-points, 20 empty bands): 17 s on 4 vCPUs (AMD EPYC)."]}}